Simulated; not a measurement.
{"formula": "Rb2Dy2US6", "space_group": "C2/m", "property": "band gap", "method": {"name": "HSE06, without phonons or spin–orbit coupling", "program": "our DFT code", "known_error": "We have no test on such magnets, and in our tests on four magnetic dioxides of actinides HSE06 missed the measured gap by 0.3 eV on average."}, "notes": ["Whether the gap is direct is judged in the zone of the magnetic cell, which is twice as large as the crystal's primitive cell and folds its bands.", "Real 4f levels can lie within the gap, and absorb light below it.", "HSE06 with spin–orbit coupling isn't set up here for magnets.", "Spin–orbit coupling, which is left out, splits a partly filled f shell, and may change this gap markedly.", "The remaining notes are on the crystal's structure and ground state.", "Dy is calculated as trivalent, with its 4f electrons held in the core, so their moment and levels are left out. Its PAW file is pslibrary's, regenerated with an added f projector that was set by agreement with VASP.", "A partly filled 5f shell has several states in r²SCAN, and a calculation can end in one that is up to 0.1 eV per atom above the lowest, with another gap and another ranking of the magnetic orders.", "The ground state's moments on uranium are the spins alone, without the orbital moments that spin–orbit coupling brings. The real moments on uranium, and their order, may be quite different, or they may vanish.", "r²SCAN puts the filled 5f levels of uranium too high and the empty ones too low, so the real gap may be much wider than r²SCAN's.", "r²SCAN+rVV10 can choose the wrong magnetic order, or give one to a crystal that really has none."], "caution": "The crystal's structure or ground state is in some doubt; see the notes after the results.", "values": {"band_gap_eV": 2.75, "gap_type": "direct", "least_direct_gap_eV": 2.75, "band_gap_with_spin_orbit_eV": null}, "structure": {"cell": {"a": 6.935, "b": 12.047, "c": 8.084, "beta": 106.88}, "sites": [["Rb", "4g", 0, 0.1682, 0], ["Dy", "4h", 0, 0.3334, 0.5], ["U", "2c", 0, 0, 0.5], ["S", "4i", 0.2657, 0, 0.3115], ["S", "8j", 0.2282, 0.1662, 0.6888]], "relaxed_in": "r²SCAN+rVV10", "starting_structure": "a calculated one from the Alexandria database"}, "ground_state": {"method": "r²SCAN+rVV10", "program": "our DFT code", "energy_above_hull_meV_per_atom": 7, "band_gap_eV": 0.97, "magnetic_order_without_4f_moments": "antiferromagnetic"}, "notes_on_the_results": {"notes": ["The remaining notes are on the crystal's structure and ground state.", "In its magnetic order, a distortion strains the crystal by up to 0.3%, which is averaged out in the structure that is given."]}, "run_times": {"this_property": ["Our DFT code, HSE06 single point with band energies, with its SCF unconverged (22 atoms, 12 k-points, bands at 7 k-points, spin-polarised): 57 s on 32 vCPUs (AMD EPYC).", "Our DFT code, HSE06 single point with band energies, 2 runs (22 atoms, 12 k-points, bands at 7 k-points, spin-polarised): 17 to 41 min each on 32 vCPUs.", "Our DFT code, PBEsol+U single point, 2 runs (22 atoms, 6 k-points, spin-polarised): 25 s to 6.0 min each on 4 vCPUs (Intel Xeon).", "Our DFT code, PBEsol+U search for the lowest filling of the orbitals (22 atoms, 6 k-points, spin-polarised, light settings): 4.3 min on 4 vCPUs (Intel Xeon).", "Together these used 32 vCPU-hours."]}}